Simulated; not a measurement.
{"reaction": "[In(OEt)3]2 → 2 In(OEt)3", "what": "Splitting the dimer of triethoxoindium, in the gas", "ligands": {"OEt": "ethoxo"}, "about": "Each species is calculated as one uncharged molecule in vacuum, in its lowest form found, whatever its form in a real solid, liquid or vapour. Molecules are chosen to fill series, and some have never been made.", "series": ["Splitting the dimer of M(OEt)3, in the gas", "Splitting the dimer of InZ3, in the gas"], "method": {"program": "The DFT code, in Gaussian basis sets, with all electrons and scalar relativity (X2C).", "structures": "Shapes, conformers and spins were searched with the learned potential OrbMol-v2. The lowest few of each spin were then relaxed in PBE0-D3(BJ), which also gave the harmonic vibrations. That used x2c-TZVPPall on C and H, and the energies' basis on other atoms.", "energies": "Single points on those structures, each with a search for lower electronic states, in x2c-TZVPPall (quadruple zeta from K on) with added diffuse functions, and with no counterpoise correction. Open shells are unrestricted, and so is a singlet where that lowers it. Each species has the spin that is lowest in ωB97M-V, which is the main method. ωB97M(2) is a double hybrid.", "thermal_terms": "An ideal gas at 1 bar, of rigid rotors with PBE0-D3(BJ)'s unscaled harmonic vibrations. The entropy of modes under about 100 cm⁻¹ is damped by Grimme's formula. Only one conformer counts, so entropies and free energies of floppy molecules are rough. All the methods share these terms, and the spin–orbit shift.", "charges_and_bond_orders": "Intrinsic charges and spin populations come from the DFT code's own form of intrinsic atomic orbitals, and bond orders are Wiberg–Mayer indices in similar orbitals.", "spin_orbit_coupling": "Its shift is that of self-consistent two-component PBE0, in a triple-zeta basis with spin–orbit core potentials on heavy atoms. A light degenerate radical has its first-order lowering instead, and a free F, Cl or Br atom has its hydride's shift plus that lowering (an atom's from the DFT code's built-in PBE atom)."}, "check_against_measurements": "This reaction counts as unchecked, as the check had too few cases like it. On 20 measured enthalpies of splitting dimers (halides of Li, Na, K, Al, Ga, In, Sn and Fe, and Al2Me6), ωB97M-V is off by a mean of 5 kJ/mol (3.1%), and passes the marks that were set beforehand.", "check_of_the_search": "Of 139 random reactions that were searched again, with 2.5 times the effort and other random starts, 0 of 263 species and 2 of 32 saddles came out over 4 kJ/mol lower. The largest fall in a barrier was 41 kJ/mol (13%). The reaction enthalpies moved by a mean of 0.1 kJ/mol (0.04%). That leaves out 1 whose repeat hadn't ended.", "products_less_reactants": {"enthalpy_at_298_K_kJ_per_mol": {"ωB97M-V": 237.1, "PBE0-D3(BJ)": 220.6, "r²SCAN-D4": 224.9, "ωB97M(2)": 232.4}, "agreement": "The 4 values agree on its sign. They span 16 kJ/mol, or 7% of ωB97M-V's.", "its_parts_kJ_per_mol": {"ωB97M-V electronic energy": 243.2, "spin–orbit shift": -0.2, "PBE0-D3(BJ) zero-point energy": -4.9, "heating to 298 K": -1.0}, "PBE0-D3(BJ)_entropy_at_298_K_J_per_mol_K": 222, "ωB97M-V_Gibbs_energy_at_1_bar_kJ_per_mol": {"298 K": 171, "500 K": 125, "700 K": 79}, "D3(BJ)_dispersion's_part_of_PBE0's_value_kJ_per_mol": 39.8}, "ceilings_on_the_rate": {"method": "A rough ceiling, as no path was searched: the equilibrium constant, times the rate at which the two products would rejoin if every collision of hard spheres 5 Å across did so, and at most kT/h. A barrier to rejoining, a change of spin or the need to line up makes the real rate lower, perhaps by powers of ten. It's the forward rate alone, in the high-pressure limit, so a small molecule at a reactor's pressure can be far slower, and a surface far faster. The rates aren't checked against measurements, and an error of 10 kJ/mol changes one 8-fold at 300 °C. The methods share their entropies, whose error can be tenfold too, and isn't in the spread.", "200 °C": {"log10_of_the_rate_per_s": {"ωB97M-V": -5.2, "PBE0-D3(BJ)": -3.4, "r²SCAN-D4": -3.9, "ωB97M(2)": -4.7}, "spread_across_methods_in_powers_of_ten": 1.8, "in_ωB97M-V": {"set_by": "the products' parting", "ΔH_kJ_per_mol": 234, "log10_of_the_prefactor_of_exp(−ΔH/RT)_per_s": 20.7}}, "300 °C": {"log10_of_the_rate_per_s": {"ωB97M-V": -0.6, "PBE0-D3(BJ)": 0.9, "r²SCAN-D4": 0.5, "ωB97M(2)": -0.2}, "spread_across_methods_in_powers_of_ten": 1.5, "in_ωB97M-V": {"set_by": "the products' parting", "ΔH_kJ_per_mol": 233, "log10_of_the_prefactor_of_exp(−ΔH/RT)_per_s": 20.6}}, "400 °C": {"log10_of_the_rate_per_s": {"ωB97M-V": 2.5, "PBE0-D3(BJ)": 3.8, "r²SCAN-D4": 3.5, "ωB97M(2)": 2.9}, "spread_across_methods_in_powers_of_ten": 1.3, "in_ωB97M-V": {"set_by": "the products' parting", "ΔH_kJ_per_mol": 231, "log10_of_the_prefactor_of_exp(−ΔH/RT)_per_s": 20.5}}}, "species": [{"species": "[In(OEt)3]2", "name": "triethoxoindium dimer", "formula": "C12H30In2O6", "spin": "singlet", "starts_relaxed": {"by the learned potential": 112, "by DFT, until clearly higher": 3}, "in_PBE0-D3(BJ)": {"bonds_to_the_centre": [{"ligand": "OEt", "count": 2, "binds": "bridging", "distances_Å": {"In–O": [2.126, 2.128]}, "sum_of_those_bonds'_orders": 0.89, "ligand's_intrinsic_charge_e": -0.38}, {"ligand": "OEt", "count": 4, "distances_Å": {"In–O": 1.985}, "bond_order": 0.75, "relaxed_force_constant_N_per_m": 283, "ligand's_intrinsic_charge_e": -0.46}], "angles_degrees": {"O–In–O": [78, 101, 113, 120, 123]}, "distance_between_the_centres_Å": 3.301, "bond_order_between_the_centres": 0.02, "centre's_charge_e": {"intrinsic": 1.3, "Bader": 1.9}, "dipole_moment_D": 0.01, "highest_filled_level_eV": -7.26, "orbital_gap_eV": 6.05, "zero_point_energy_kJ_per_mol": 1104.4, "entropy_at_298_K_J_per_mol_K": 818, "strongest_harmonic_infrared_bands_[cm⁻¹,km/mol]": [[576, 172], [1098, 431], [1146, 722], [2982, 200], [3028, 169]], "atoms_Å": "In 0.000 0.000 0.000; C -1.855 3.979 -0.796; C -1.369 2.823 0.042; O -0.835 1.793 -0.780; H -1.043 4.384 -1.404; H -2.237 4.779 -0.158; H -2.669 3.671 -1.459; H -0.580 3.161 0.721; H -2.180 2.423 0.659; C -0.059 -2.345 2.293; C -0.756 -1.056 2.678; O -1.173 -0.296 1.574; H 0.868 -2.138 1.746; H -0.709 -2.958 1.664; H 0.210 -2.928 3.177; H -0.094 -0.468 3.330; H -1.652 -1.288 3.266; C 2.527 1.129 -1.910; C 2.781 -0.122 -1.096; O 1.972 -0.240 0.045; H 2.613 2.019 -1.283; H 1.534 1.126 -2.369; H 3.250 1.212 -2.725; H 3.820 -0.121 -0.745; H 2.674 -1.004 -1.745; In -1.713 1.112 -2.594; C -4.233 -0.027 -0.677; C -4.489 1.228 -1.484; O -3.685 1.350 -2.629; H -4.324 -0.913 -1.308; H -4.953 -0.113 0.141; H -3.238 -0.027 -0.222; H -5.530 1.232 -1.830; H -4.376 2.108 -0.832; C 0.152 -2.865 -1.808; C -0.326 -1.702 -2.643; O -0.871 -0.680 -1.818; H -0.666 -3.276 -1.214; H 0.957 -2.561 -1.133; H 0.543 -3.658 -2.448; H -1.106 -2.035 -3.335; H 0.492 -1.295 -3.246; C -1.699 3.433 -4.911; C -0.981 2.153 -5.285; O -0.549 1.409 -4.175; H -1.058 4.064 -4.290; H -2.621 3.216 -4.359; H -1.980 4.003 -5.799; H -0.090 2.394 -5.876; H -1.634 1.547 -5.930"}}, {"species": "In(OEt)3", "name": "triethoxoindium", "formula": "C6H15InO3", "spin": "singlet", "starts_relaxed": {"by the learned potential": 56, "by DFT, until clearly higher": 3}, "in_PBE0-D3(BJ)": {"bonds_to_the_centre": [{"ligand": "OEt", "count": 3, "distances_Å": {"In–O": 1.979}, "bond_order": 0.78, "relaxed_force_constant_N_per_m": 288, "ligand's_intrinsic_charge_e": -0.44}], "angles_degrees": {"O–In–O": [120]}, "centre's_charge_e": {"intrinsic": 1.32, "Bader": 1.82}, "dipole_moment_D": 0.14, "highest_filled_level_eV": -7.54, "orbital_gap_eV": 5.98, "zero_point_energy_kJ_per_mol": 549.7, "entropy_at_298_K_J_per_mol_K": 520, "strongest_harmonic_infrared_bands_[cm⁻¹,km/mol]": [[553, 148], [1101, 196], [1133, 453], [2995, 241], [3103, 91]], "atoms_Å": "In 0.000 0.000 0.000; C -1.530 -0.764 2.844; C -2.329 -0.960 1.574; O -1.907 -0.133 0.514; H -1.575 0.279 3.167; H -0.482 -1.043 2.693; H -1.920 -1.387 3.653; H -3.381 -0.716 1.759; H -2.294 -2.017 1.279; C -1.462 1.303 -2.685; C -0.367 2.125 -2.042; O 0.571 1.347 -1.333; H -1.035 0.556 -3.358; H -2.065 0.793 -1.926; H -2.137 1.936 -3.265; H 0.196 2.661 -2.815; H -0.814 2.885 -1.388; C 3.275 0.233 0.635; C 2.697 -1.155 0.462; O 1.329 -1.235 0.790; H 4.345 0.241 0.417; H 3.133 0.580 1.661; H 2.796 0.943 -0.048; H 3.216 -1.857 1.125; H 2.873 -1.501 -0.566"}}], "notes_on_the_results": {"remarks": ["The dimer is bridged by 2 OEt."]}, "run_times": ["search over shapes, conformers and spins, with the learned potential OrbMol-v2, 2 runs (25 to 50 atoms): 243 to 2,372 s each on 4 vCPUs (AMD EPYC).", "PBE0-D3(BJ) relaxations and vibrations, in the DFT code (50 atoms): 1,720 s on 32 vCPUs (AMD EPYC).", "single points in four functionals, with PBE0's charges and bond orders, in the DFT code (50 atoms): 315 s on 32 vCPUs (AMD EPYC).", "PBE0-D3(BJ) relaxations and vibrations, in the DFT code (25 atoms): 238 s on 16 vCPUs (AMD EPYC).", "single points in four functionals, with PBE0's charges and bond orders, in the DFT code (25 atoms): 125 s on 16 vCPUs (AMD EPYC).", "PBE0 single points without and with spin–orbit coupling, in the DFT code (50 atoms): 80 s on 16 vCPUs (Intel Xeon).", "PBE0 single points without and with spin–orbit coupling, in the DFT code (25 atoms): 18 s on 8 vCPUs (AMD EPYC)."]}